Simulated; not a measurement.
{"formula": "NaRhO2", "space_group": "R-3m", "property": "point defect", "of": {"defect": "Ho on Na's site"}, "method": {"name": "HSE06 supercell at one k-point, with the atoms held where r²SCAN left them after a search in PBEsol, and corrected for its size, with the 4f electrons of Ho held in the core, as many as Ho³⁺ has", "program": "VASP 6.6.1, with our DFT code for the band gap and the permittivities, and pydefect 0.10.1 for the correction", "known_error": "This sort of defect wasn't checked systematically, but donors' levels deeper than 0.1 eV were 0.3 eV from measured ones on average, and anion vacancies' 0.5 eV; any level at which the 4f shell of Ho gains or loses an electron is missing, and so is any charge that needs one."}, "notes": ["Charges from +2 to 0 were calculated, in a supercell of 80 atoms whose images lie 10.3 Å apart. There, at one mean-value k-point, away from Γ, VASP relaxed nine defect structures with PBEsol, and then, with r²SCAN, the best at each charge that the defect held. A relaxation stops, often at its first step in the second functional, once it is predicted to gain under 4 meV more in the first or 8 meV in the second, and that gain is counted. One that runs out of steps may have up to 50 meV left. The size correction (after Kumagai and Oba) uses a static permittivity of 6.0 to 11.0 by axis.", "The 4f electrons of Ho are held in the core, so any band edge, level or trapping that they would bring is left out.", "Only the nearest neighbours are listed, so longer bonds may be left out.", "In such a compound of Rh, HSE06's gap may be too wide as well as too narrow, and the levels' depths err with it.", "The remaining notes are on the crystal's structure and ground state.", "In our tests on compounds of Rh, Ir, Pd, Pt or Au with oxygen or a halogen, the gap in r²SCAN was typically 30 to 50% narrower than HSE06's, which may itself be too wide."], "caution": "Some of these results are doubtful; see the notes after them.", "structure": {"cell": {"a": 3.116, "c": 15.318}, "sites": [["Na", "3a", 0, 0, 0], ["Rh", "3b", 0, 0, 0.5], ["O", "6c", 0, 0, 0.2337]], "relaxed_in": "r²SCAN", "starting_structure": "a measured one from the Crystallography Open Database"}, "values": {"host_band_gap_eV": 3.22, "stable_charges": [2, 1, 0], "further_charges_may_be_stable": true, "transition_levels": [{"charges": "+2/+1", "above_valence_band_eV": 1.99, "below_conduction_band_eV": 1.23}, {"charges": "+1/0", "above_valence_band_eV": null, "below_conduction_band_eV": null}]}, "ground_state": {"method": "r²SCAN", "program": "our DFT code", "energy_above_hull_meV_per_atom": 0, "magnetic_order": "none"}, "notes_on_the_results": {"notes": ["VASP then ran HSE06 on two of the defect's structures and on the perfect cell, with the atoms held. Those are the states that were stable in r²SCAN or might become so, and the hybrid hasn't tested any other charge. The valence-band top is the perfect cell's highest level, moved by r²SCAN's step from its k-point to the true top, and the gap of 3.2 eV is HSE06's by our DFT code.", "As the Fermi level rises through the gap, the defect's charge goes from +2 to +1, then 0. (+2/+1) lies 1.99 eV above the valence-band top and 1.23 eV below the conduction-band bottom. (+1/0) isn't settled: at a charge of 0, a further electron may well be held like the one before it, but this method can't show by how much. It isn't known whether the defect can turn negative.", "Counting from the valence-band top, the study from r²SCAN's energies, in the same gap, has (+2/+1) at 2.00 eV; (+1/0) not settled. That study's energy at a charge of +1 isn't plain r²SCAN's, whose self-interaction tends to spread a carrier. The trapped electron's energy is taken from its orbital, as calculated in the same structure without that carrier.", "At a charge of +2, it has 6 O at 2.28 Å, where Na had 6 O at 2.36 Å. At a charge of +1, with one unpaired electron and 77% of the atoms' spin on one Rh, it has 6 O at 2.22 to 2.36 Å, where Na had 6 O at 2.36 Å.", "With self-interaction taken out, the study in r²SCAN traps an electron 1.22 eV from the conduction-band bottom, at a charge of +1. Methods can differ by half an eV or more on such a carrier, even on one structure."]}, "run_times": {"this_property": ["Our DFT code, r²SCAN single point (4 atoms, 256 k-points): 4 s on 4 vCPUs (Intel Xeon).", "Our DFT code, HSE06 single point with band energies (4 atoms, 256 k-points, bands at 3 k-points): 19 s on 16 vCPUs (Intel Xeon).", "Our DFT code, r²SCAN single point with band energies (4 atoms, 500 k-points, bands at 4 k-points): 5 s on 4 vCPUs (Intel Xeon).", "Our DFT code, r²SCAN DFPT Γ-point phonons, permittivity and Born charges with their ground state (4 atoms, 432 k-points, further k-points of its own for the field's response): 22 s on 4 vCPUs (AMD EPYC).", "pydefect, finite-size charge corrections, 11 runs: 2 to 4 s each on 4 vCPUs (AMD EPYC), summing to 31 s.", "Its runs, timed or not, include those on the perfect crystal, and the semilocal search for the defect's structures."]}}